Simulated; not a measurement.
{"formula": "Zr2Si", "space_group": "I4/mcm", "property": "surface energy and work function", "of": {"face": "(1 0 1)", "termination": "Zr, with Si at 0.38 Å beneath it as cut"}, "method": {"name": "r²SCAN on a slab", "program": "dft", "known_error": "In our r²SCAN tests, work functions were 0.2 eV too low on average and up to 0.7 (37 faces of 16 crystals), and five elements' mean surface energies within 21% of measurement; compounds' are untested."}, "notes": ["The surface stress is rough: in our test on one face of a metal, it went from 0.8 to 1.9 N/m with the mesh and the thickness.", "The cut breaks 32.0 Zr–Zr (2.95 to 3.53 Å), 14.2 Zr–Si (2.83 Å) and 3.6 Si–Si (2.65 Å) bonds per nm², for the two new faces together.", "The slab is bare and stoichiometric. A learned potential (PET-OMat) chose its cut and starting positions, from which r²SCAN relaxed it. A reconstruction may have been missed, and no other thickness was tried."], "structure": {"cell": {"a": 6.628, "c": 5.298}, "sites": [["Zr", "8h", 0.1576, 0.6576, 0], ["Si", "4a", 0, 0, 0.25]], "relaxed_in": "r²SCAN", "starting_structure": "a measured one from the Crystallography Open Database", "slab": {"atoms": 24, "thickness_A": 16.6, "surface_cell": {"a": 5.38, "b": 5.38, "gamma": 76.0}}}, "values": {"surface_energy_J_per_m2": 2.1, "work_function_eV": 3.25, "tensile_surface_stress_averaged_over_directions_N_per_m": 1.9, "outer_atoms_move_out_from_slab_middle_A": {"Zr": -0.14}}, "ground_state": {"method": "r²SCAN", "program": "dft", "energy_above_hull_meV_per_atom": 0, "magnetic_order": "none"}, "run_times": {"this_property": ["The learned potential PET-OMat, first guess at the structure, which DFT may not use (6 atoms): 14 s on 4 vCPUs (AMD EPYC).", "The learned potential PET-OMat, screening and relaxations of candidate slabs, 3 runs (at most 112 atoms): from 27 s (1 face) to 81 s (13 faces) on 16 vCPUs (Intel Xeon), summing to 2.3 min.", "r²SCAN relaxation in a fixed cell, 4 runs (cell with vacuum): from 64 s (30 atoms, 42 k-points, 4 steps) to 7.0 min (60 atoms, 21 k-points, 5 steps) on 16 vCPUs, summing to 13 min.", "r²SCAN single point, 5 runs: from 45 s (18 atoms, 121 k-points, cell with vacuum) to 2.8 min (60 atoms, 55 k-points, cell with vacuum) on 16 vCPUs (AMD EPYC), summing to 6.8 min.", "r²SCAN single point, 3 runs (6 atoms): from 49 s (1,694 k-points) to 93 s (1,980 k-points) on 4 vCPUs, summing to 3.5 min.", "Together these used 6.1 vCPU-hours.", "These runs were for 4 cuts of its faces together."]}}